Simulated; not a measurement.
{"series": "the step X• + H₂O → X–OH + H (X is the site's own atom), at the dangling bonds in a stack of Al₂O₃ on Ge(001)", "what_changes": "the site", "about": "These values are gathered from the members' own records, and the series may have further members that aren't given here. A pair of members is compared in the methods that have both. The methods disagree on it if two put it in opposite orders, each by more than any stated margin, and it's otherwise too close to tell if one is within that margin. Signs are counted likewise. A percentage is null where the mean size is within the margin. Agreement between methods doesn't show that they're right.", "quantities": [{"quantity": "the barrier from the start, in eV", "methods_and_checks": ["Plane-wave PAW DFT, with waves that fade out about a cutoff of 510 eV and end at 561, the one k-point (¼, ¼, ¼) and 0.01 eV of Gaussian smearing. A learned potential proposed each route, and r²SCAN and HSE06 each relaxed its ends and its elastic band, unless a member's note says otherwise. The other hybrids are single points on HSE06's path, and the other functionals on r²SCAN's. Each member has its own lowest route, so the partner atoms can differ, as well as what the series changes. A route has a start and an end. Each is this route's own local minimum, with the reactants or the products side by side, and their lowest form can lie well under it. A site alone was relaxed once from the clean stack's structure, with no search for lower forms. Against 10 measured activation energies of H₂'s reaction with dangling bonds and of the H's loss, with zero-point terms, HSE06 was 0.35 eV off on average (16% of their size). That missed our marks, but beat predicting no change between like cases. The others' mean misses were: HISS 0.36 eV (17%), r²SCAN 0.39 eV (18%). At the Si and Ge of a channel, its barriers counted from H₂ in the gas were on average 0.33 eV too low (21%), and its energies to free an H atom 0.48 eV too high (18%). Some of the measured barriers count from H₂ dissolved in the oxide, which could move that first error by 0.1 eV (6%) either way. Those are all in Si, SiGe, SiC or SiO₂, and no other material's, passivant's or step's energy was checked. "], "members": [{"member": "a dangling bond on Ge, backed by three Ge, at H104, 0.7 Å into the Ge from interface 1, the upper (001) face of Ge under Al₂O₃", "note": "In HSE06 and r²SCAN the H that is given off ends bonded to O189, and not as a free atom. In HSE06 and r²SCAN the start lies under 0.03 eV below the top, and so is hardly a minimum.", "HSE06": 0.01, "HISS": 0.02, "LC-ωPBE": 0.01, "r²SCAN": 0.01, "r²SCAN+rVV10": 0.01, "RPBE": 0.01}, {"member": "a dangling bond on Ge, backed by three Ge, at H116, 0.6 Å into the Ge from interface 2, the lower (001) face of Ge under Al₂O₃", "note": "In HSE06 and r²SCAN the step between the relaxed ends differs from its name, as Ge6–O243 is bonded at both ends. In HSE06 and r²SCAN the H that is given off ends bonded to O219, and not as a free atom. In r²SCAN the start lies under 0.03 eV below the top, and so is hardly a minimum.", "HSE06": 0.03, "HISS": 0.09, "LC-ωPBE": 0.2, "r²SCAN": 0.0, "r²SCAN+rVV10": 0.0}], "agreement": {"margin": 0.05, "all methods": {"on_each_member's_sign": {"agree": 0, "disagree": 0, "too_close_to_tell": 2}, "on_each_pair's_order": {"agree": 0, "disagree": 0, "too_close_to_tell": 1}}, "HISS against HSE06": {"on_each_member's_sign": {"agree": 0, "disagree": 0, "too_close_to_tell": 2}, "on_each_pair's_order": {"agree": 0, "disagree": 0, "too_close_to_tell": 1}, "mean_difference": 0.035, "mean_absolute_difference_as_percent_of_the_mean_size": null, "mean_absolute_difference_in_changes_between_members_as_percent_of_their_mean_size": null}, "LC-ωPBE against HSE06": {"on_each_member's_sign": {"agree": 0, "disagree": 0, "too_close_to_tell": 2}, "on_each_pair's_order": {"agree": 0, "disagree": 0, "too_close_to_tell": 1}, "mean_difference": 0.085, "mean_absolute_difference_as_percent_of_the_mean_size": null, "mean_absolute_difference_in_changes_between_members_as_percent_of_their_mean_size": null}, "r²SCAN against HSE06": {"on_each_member's_sign": {"agree": 0, "disagree": 0, "too_close_to_tell": 2}, "on_each_pair's_order": {"agree": 0, "disagree": 0, "too_close_to_tell": 1}, "mean_difference": -0.015, "mean_absolute_difference_as_percent_of_the_mean_size": null, "mean_absolute_difference_in_changes_between_members_as_percent_of_their_mean_size": null}, "r²SCAN+rVV10 against HSE06": {"on_each_member's_sign": {"agree": 0, "disagree": 0, "too_close_to_tell": 2}, "on_each_pair's_order": {"agree": 0, "disagree": 0, "too_close_to_tell": 1}, "mean_difference": -0.015, "mean_absolute_difference_as_percent_of_the_mean_size": null, "mean_absolute_difference_in_changes_between_members_as_percent_of_their_mean_size": null}}}]}